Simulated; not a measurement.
{"formula": "Cr2AlC", "space_group": "P6_3/mmc", "property": "vacancy", "of": {"defect": "C vacancy", "charge": 0}, "method": {"name": "r²SCAN supercell, relaxed in a fixed cell", "program": "dft", "known_error": "In 25 pure metals the vacancy's energy was 0.3 eV from the measured one on average and up to 1.1 eV off; no alloy or metallic compound was checked, and of magnetic compounds only two oxides, whose O vacancies were 0.3 and 0.9 eV too high."}, "notes": ["It is in an antiferromagnetic supercell of 96 atoms that repeats every 9.9 Å.", "In the compound the chemical potential of C is at most its element's, and wherever it is lower, the vacancy costs less by as much.", "The remaining notes are on the crystal's structure and ground state.", "r²SCAN can give a metal moments that are too large, or that the real one lacks, and can choose the wrong order."], "caution": "The crystal's structure or ground state is in some doubt; see the notes after the results.", "structure": {"cell": {"a": 2.852, "c": 12.795}, "sites": [["Cr", "4f", "1/3", "2/3", 0.5857], ["Al", "2c", "1/3", "2/3", 0.25], ["C", "2a", 0, 0, 0]], "relaxed_in": "r²SCAN", "starting_structure": "a calculated one from the Materials Project"}, "values": {"formation_energy_with_its_atom_put_in_its_element_eV": 0.98, "the_same_with_no_atom_moved_eV": 1.12, "element_as": "graphite (space group P6_3/mmc)", "change_of_net_moment_muB": 3.4}, "ground_state": {"method": "r²SCAN", "program": "dft", "energy_above_hull_meV_per_atom": 0, "magnetic_order": "antiferromagnetic"}, "notes_on_the_results": {"notes": ["Relaxing moves the nearest atoms: 6 Cr by between 0.08 Å inwards and 0.03 Å outwards.", "A learned potential (PET-OMat) gave DFT its first guess, and found no other low minimum by pushing the atoms around this vacancy.", "The remaining notes are on the crystal's structure and ground state.", "In its magnetic order, a distortion strains the crystal by up to 0.2% and shifts atoms by up to 0.04 Å, which is averaged out in the structure that is given."]}, "run_times": {"this_property": ["The learned potential PET-OMat, relaxations of a supercell with a vacancy (95 atoms, 1 defect position): 75 s on 16 vCPUs (AMD EPYC).", "r²SCAN relaxation in a fixed cell, 2 runs (16 k-points, spin-polarised): 10 min (96 atoms, 6 steps) and 12 min (95 atoms, 5 steps) on 16 vCPUs (AMD EPYC).", "r²SCAN single point, 2 runs (spin-polarised): 1.9 min (16 atoms, 864 k-points) and 4.6 min (95 atoms, 16 k-points) on 16 vCPUs (Intel Xeon).", "r²SCAN single point (16 atoms, 96 k-points, spin-polarised): 24 s on 4 vCPUs (AMD EPYC).", "r²SCAN single point (95 atoms, 144 k-points, spin-polarised): 10 min on 32 vCPUs (AMD EPYC).", "Together these used 13 vCPU-hours.", "Its runs, timed or not, include those on the perfect crystal, but not any shared ones behind its element's energy."]}}